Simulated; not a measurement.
{"formula": "Sr2CrOsO6", "space_group": "R-3", "property": "magnetocrystalline anisotropy and orbital moments", "method": {"name": "r²SCAN with spin–orbit coupling, in the projected form, by second variation, without the spins' canting", "program": "dft", "known_error": "On insulators with first-row d³ or high-spin d⁵ ions in our tests, it missed the measured anisotropy by up to 0.35 meV per magnetic atom. On eight of those in the DFT code, second variation missed by up to 0.13 meV, which was half of that crystal's measured value, and gave the wrong sign for one with a tiny anisotropy. r²SCAN has no unique form for spins that can tilt. On 60 random magnets with small cells, in the DFT code but with older PAW data and coarser k-meshes, the spin–orbit part in its multicollinear form, which we trust less, differed from the projected form's by a median of 21%, and had the other sign for 6."}, "notes": ["In the calculated order, spins are opposed in all of the Cr–Os pairs at 3.90 Å and in none of the Cr–Cr pairs at 5.51 Å. The real crystal's pattern can be another.", "With so heavy an element, second variation can be a third off a self-consistent result.", "With 4d and 5d ions we have set three insulators against measurements, whose sizes are uncertain by a factor of two or three. For SrRu₂O₆ and NaOsO₃ r²SCAN gave the measured easy axis, but a smaller size, by up to about five times, or fifteen with canting left out. For (NH₄)₂ReF₆, with rubidium standing in for its ammonium, it gave about twice the size that a powder's susceptibility suggests, and the other sign.", "The anisotropy is for 0 K, and includes the dipolar energy. We haven't tested the orbital moments against measurements.", "The remaining notes are on the crystal's structure and ground state.", "With spin–orbit coupling a gap in r²SCAN+U is usually too narrow, so it needn't be nearer the real one than the gap without.", "The magnetic orders were compared without spin–orbit coupling, which is strong on Os, and can change which is lowest.", "r²SCAN+U can choose the wrong magnetic order, or give one to a crystal that really has none."], "caution": "The crystal's structure or ground state is in some doubt; see the notes after the results.", "values": {"anisotropy_constant_MJ_per_m3": 1.79, "anisotropy_energy_meV_per_magnetic_atom": 0.66, "easy_axis": "c", "direction_is_clear_of_the_known_error": true, "orbital_moments_μB": {"spins along c": {"Cr": -0.023, "Os": -0.09, "O": 0.008}, "spins along a": {"Cr": -0.023, "Os": -0.084, "O": 0.008}}}, "structure": {"cell": {"a": 5.535, "c": 13.459}, "sites": [["Sr", "6c", 0, 0, 0.2499], ["Cr", "3a", 0, 0, 0], ["Os", "3b", 0, 0, 0.5], ["O", "18f", 0.001, 0.4666, 0.2498]], "relaxed_in": "r²SCAN+U (U = 1 eV on Cr)", "starting_structure": "a calculated one from the Materials Project"}, "ground_state": {"method": "r²SCAN+U", "program": "dft", "energy_above_hull_meV_per_atom": 0, "magnetic_order": "ferrimagnetic"}, "notes_on_the_results": {"notes": ["Spin–orbit coupling is added to the collinear state by second variation. In r²SCAN the spin moments within atomic spheres are Cr 2.23, Os −1.27, O −0.10 μB. This calculation leaves out the U, so its moments and gap differ from the ground state's. The magnetic atoms are taken to be those of Cr and Os. Without spin–orbit coupling, and on a rough k-mesh, the gap is about 1.0 eV.", "The easy axis is c. Spins at right angles to it, along a, cost 0.66 meV per magnetic atom more, so K = 1.79 MJ/m³, to within about 0.01 from the k-points and their smearing.", "In meV per magnetic atom, the energy along a less that along c is made of +0.66 from spin–orbit coupling in second variation and +0.00 from the dipolar fields between the atoms (without a sample's shape). Half the change in each element's spin–orbit energy is Sr −0.01, Cr +0.02, Os +0.60, O +0.00. That splits what two elements cause together equally between them, and would add up to the first part if second order were exact.", "Orbital moments are means over a site's atoms, projected on orthogonalised (Löwdin) atomic orbitals, in second variation, and positive where parallel to the atom's spin.", "The dipolar part is summed over the spin density of the run without spin–orbit coupling. It leaves out each atom's field on itself, taking an atom to be all the points that lie nearest to it.", "In its projected form, r²SCAN sees the spin density only along the direction that is being tested, so a tilt of the spins away from that direction has no exchange field. Symmetry lets the spins cant when they lie along some of these directions. The projected form leaves out the energy of that canting, which can exceed the whole anisotropy, and reverse its sign. Second variation in the multicollinear form, which includes canting but can also give an ion a false anisotropy, above all one of spin ½, would make the whole energy along a less that along c +0.42 meV per magnetic atom, in place of +0.66.", "The finest k-mesh has 512 points, with a smearing of 0.05 eV. The directions are compared by their free energies at that smearing. The PAW data and the cutoff, of 594 eV, are the defaults of the DFT code.", "The remaining notes are on the crystal's structure and ground state.", "The crystal has moments on Os, which has no U, and in our tests on such compounds the gap in r²SCAN+U was typically a third of HSE06's."]}, "run_times": {"this_property": ["r²SCAN single point (10 atoms, 4×4×4 k-mesh, spin-polarised): 11 s on 4 vCPUs (Intel Xeon).", "NumPy and SciPy, dipolar sum over the spin density: 6 s on 4 vCPUs (Intel Xeon).", "r²SCAN single point with force-theorem magnetic anisotropy, continued from the converged state, 2 runs (10 atoms, 4×4×4 k-mesh, 8×8×8 k-mesh for the non-self-consistent bands, spin-polarised): 68 to 91 s each on 4 vCPUs (Intel Xeon).", "Together these used 12 vCPU-minutes."]}}